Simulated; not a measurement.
{"formula": "RuRh3", "space_group": "P4/mmm", "property": "Mössbauer parameters", "of": {"nucleus": "99Ru"}, "method": {"name": "r²SCAN", "program": "dft", "known_error": "In our tests its isomer shifts missed 11 measured ones by 0.06 mm/s on average, of a range of 1.9."}, "notes": ["The parameters are for atoms at rest. Velocities are for the γ ray of 89.4 keV. The coupling is eQVzz, for the excited level's tabulated quadrupole moment Q of +231 mb (Stone, IAEA, INDC(NDS)-0833, 2021).", "The isomer shift is against Ru metal, from the density at the nucleus by a straight line that is fitted to the measured shifts of 11 sites. Four of those are complex ions, which we calculated in salts of our own choice. We haven't compared this nucleus's calculated couplings with measured ones."], "values": {"sites": {"Ru": {"isomer_shift_mm_per_s": -0.03, "quadrupole_coupling_mm_per_s": -0.07, "Vzz_1e21_V_per_m2": -0.95, "asymmetry": 0, "Vzz_axis": "along c"}}}, "structure": {"cell": {"a": 2.679, "c": 7.614}, "sites": [["Ru", "1a", 0, 0, 0], ["Rh", "1b", 0, 0, 0.5], ["Rh", "2h", 0.5, 0.5, 0.246]], "relaxed_in": "r²SCAN", "starting_structure": "a calculated one from the Alexandria database"}, "ground_state": {"method": "r²SCAN", "program": "dft", "energy_above_hull_meV_per_atom": 18, "magnetic_order": "none"}, "notes_on_the_results": {"notes": ["By Löwdin's projections, Ru's d orbitals hold 7.16 electrons, and dxy + dx²−y² − (dxz + dyz)/2 − dz² is 0.00, with z along the axis of Vzz. These counts move charge from anions to cations, so they compare only between sites with like neighbours, and to about 0.03 electron. A positive imbalance makes Vzz more positive, but uneven p orbitals, which aren't counted, often outweigh it."]}, "run_times": {"this_property": ["r²SCAN single point with electric field gradients (4 atoms, 17,640 k-points): 18 s on 16 vCPUs (Intel Xeon).", "r²SCAN single point with electric field gradients (4 atoms, 7,168 k-points): 35 s on 4 vCPUs (Intel Xeon).", "r²SCAN single point (4 atoms, 3,888 k-points): 33 s on 4 vCPUs (Intel Xeon).", "Together these used 9.3 vCPU-minutes."]}}